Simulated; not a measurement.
{"formula": "InRuF6", "space_group": "C2/m", "property": "band gap", "method": {"name": "HSE06, without phonons or spin–orbit coupling", "program": "dft", "known_error": "In our one test on a magnet of a 4d or 5d metal HSE06's gap was about 2 eV wider than the measured one, and in 44 magnetic insulators of 3d metals it missed by 0.7 eV on average."}, "notes": ["Whether the gap is direct is judged in the zone of the magnetic cell, which is twice as large as the crystal's primitive cell and folds its bands.", "Excitations within a partly filled d shell can absorb light far below this gap.", "HSE06 with spin–orbit coupling isn't set up here for magnets.", "Spin–orbit coupling, which is left out, may change this gap.", "An atomic sphere holds only a third to three quarters of a 4d or 5d ion's spin.", "The remaining notes are on the crystal's structure and ground state.", "r²SCAN+rVV10 can choose the wrong magnetic order, or give one to a crystal that really has none."], "caution": "The crystal's structure or ground state is in some doubt; see the notes after the results.", "structure": {"cell": {"a": 5.159, "b": 8.061, "c": 5.157, "beta": 102.66}, "sites": [["In", "2a", 0, 0, 0], ["Ru", "2d", 0, 0.5, 0.5], ["F", "4i", 0.23, 0, 0.717], ["F", "8j", 0.2264, 0.3424, 0.7562]], "relaxed_in": "r²SCAN+rVV10", "starting_structure": "a calculated one from the Alexandria database"}, "values": {"band_gap_eV": 2.84, "gap_type": "indirect", "least_direct_gap_eV": 2.89, "band_gap_with_spin_orbit_eV": null, "sizes_of_the_largest_moments_within_atomic_spheres_μB": {"Ru": 0.66}}, "ground_state": {"method": "r²SCAN+rVV10", "program": "dft", "energy_above_hull_meV_per_atom": 75, "band_gap_eV": 0.92, "magnetic_order": "antiferromagnetic"}, "notes_on_the_results": {"notes": ["The remaining notes are on the crystal's structure and ground state.", "The ground state leaves out spin–orbit coupling, which is strong on Ru, and can change or remove the moments, and with them the order and any gap."]}, "run_times": {"this_property": ["HSE06 single point with band energies (16 atoms, 40 k-points, bands at 6 k-points, spin-polarised): 84 s on 16 vCPUs (Intel Xeon)."]}}